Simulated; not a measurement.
{"formula": "Zr2BrCl3", "space_group": "P-6m2", "property": "refractive index and optical absorption", "method": {"name": "r²SCAN+rVV10 by independent particles, moved to HSE06's gap, without excitons, local fields, phonons or spin–orbit coupling", "program": "dft", "known_error": "In our tests on 54 crystals with direct gaps over 1.2 eV, it missed the refractive index measured below the gap by 3% on average, while Abbe numbers were about a quarter too high, and absorption near the edge was often only half the measured."}, "notes": ["Local fields would lower the index and the absorption most for light polarised perpendicular to its layers. In our tests on four layered semiconductors, that index less the one within the layers was 0.2 to 0.6 too high, so a large birefringence may be half the real one, and a small one many times too small or of the wrong sign.", "The onsets share the error of HSE06's gap. In our tests on 150 semiconductors to which it gave 1 to 4 eV, HSE06 missed the measured gap by 0.3 eV on average, and was up to about 1 eV too narrow in ionic ones."], "caution": "Some of these results are doubtful; see the notes after them.", "structure": {"cell": {"a": 3.426, "c": 26.33}, "sites": [["Zr", "1a", 0, 0, 0], ["Zr", "1b", 0, 0, 0.5], ["Zr", "2h", "1/3", "2/3", 0.2445], ["Br", "2h", "1/3", "2/3", 0.4288], ["Cl", "2g", 0, 0, 0.1801], ["Cl", "2g", 0, 0, 0.309], ["Cl", "2h", "1/3", "2/3", 0.0645]], "relaxed_in": "r²SCAN+rVV10", "starting_structure": "a calculated one from the Alexandria database"}, "values": {"refractive_index_at_long_wavelengths": 2.87, "electronic_permittivity": 8.48, "refractive_index_at_589_nm": 4.17, "refractive_index_at_589_nm_by_polarisation": {"across c": 5.03, "along c": 2.47}, "birefringence_at_long_wavelengths": 1.0, "birefringence_at_589_nm": 2.562, "abbe_number": null, "onset_of_direct_absorption_at_1_per_μm_eV": 1.92, "onset_above_band_gap_eV": 0.91, "onset_of_direct_absorption_at_10_per_μm_eV": 1.99, "direct_absorption_at_589_nm_per_μm": 19, "efficiency_of_an_ideal_solar_cell_0.5_μm_thick_by_direct_absorption_percent": 10.4}, "ground_state": {"method": "r²SCAN+rVV10", "program": "dft", "energy_above_hull_meV_per_atom": 8, "magnetic_order": "none"}, "notes_on_the_results": {"notes": ["Every transition is moved up by 0.42 eV, which makes the least direct gap 1.92 eV, as in HSE06. The band gap in HSE06 is 1.01 eV, and without phonons nothing is absorbed between the two.", "The transition across r²SCAN+rVV10's least direct gap, at Γ, is allowed: its Kane energy 2|p|²/m is 1.40 eV, as a mean over polarisations (2.1 across c and 0.00 along c). That is summed over the 2 transitions within about 0.03 eV of the lowest.", "Some polarisation reaches 1 per μm at 1.92 eV, and at 2.05 eV all of them do, a spread of 0.13 eV. By axis, it is first reached at 1.92 eV across c and 2.05 eV along c.", "Up to 9 eV, the mean ε₂, smoothed by 0.1 eV, has peaks of 18 at 2.7 eV and 9.5 at 8.5 eV.", "Light of 589 nm lies above the direct gap, so the index there is the real part of a complex one, which we haven't tested and which can change fast with the wavelength. The mean index rises by 0.0038 from 656 to 486 nm, for an Abbe number of 842.1, which doesn't count, since the crystal absorbs at or near those wavelengths.", "The mean indices, the absorption, its onsets and the efficiency are from n and k averaged over the three principal polarisations, whose permittivities are the eigenvalues of the complex tensor. The electronic permittivity is the mean of those eigenvalues in the static limit, and so needn't be the mean index squared. At 589 nm the three polarisations have indices of 2.47, 5.03 and 5.03, and coefficients 4πk/λ of 2.4, 28 and 28 per μm. Where the polarisations differ much, a real film or powder can be far from their mean, depending on its grains' size and orientation.", "Sunlight (AM1.5G) offers 47.9 mA/cm² above the band gap of 1.01 eV, of which a film 500 nm thick on a mirror, with no reflection at its front, absorbs 16.5 by direct transitions. With only the radiative loss of a perfect absorber with that gap, a film's efficiency would be 10.4%. With so indirect a gap a real film also absorbs with a phonon's help, as silicon does, and could be far more efficient.", "The remaining notes are on the crystal's structure and ground state.", "The crystal's relaxation began in space group P3m1 with 12 atoms in the primitive cell, and ended within 0.03 Å of the higher symmetry of space group P-6m2.", "At its size, the gap in r²SCAN+rVV10 is typically 20 to 40% too narrow, by our tests, and can be under half the real one."]}, "run_times": {"this_property": ["HSE06 single point with band energies, 2 runs (12 atoms, 64 k-points): 21 s (bands at 1 k-point) and 81 s (bands at 5 k-points) on 16 vCPUs.", "r²SCAN+rVV10 single point with independent-particle optics (12 atoms, 144 k-points, 123 bands, k·p interpolation between the k-points): 91 s on 4 vCPUs (Intel Xeon).", "r²SCAN+rVV10 single point with independent-particle optics (12 atoms, 144 k-points, 1 k-point for the optics, 38 empty bands): 76 s on 4 vCPUs (Intel Xeon).", "Together these used 38 vCPU-minutes."]}}